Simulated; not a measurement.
{"formula": "Sc2Ga2Te", "space_group": "R-3m", "property": "electron–phonon coupling and superconductivity", "method": {"name": "Harmonic phonons and their coupling to the electrons by linear response in r²SCAN, without spin–orbit coupling, and then the isotropic Eliashberg equations, with an assumed μ* of 0.13, the conventional value (arXiv:cond-mat/9604124), which we take at the phonons' root mean square energy", "program": "dft", "known_error": "In our tests on 39 superconductors it gave 0.3 to 5.5 times the measured transition temperature, and typically 1.3 times, on 20 its λ was typically 1.5 times the value inferred from experiment, and a few metals that hardly superconduct, or don't, got transitions of up to 12 K."}, "notes": ["The mesh of phonons stands for a supercell 12 Å wide. The electrons' smearing of 0.4 eV, with which the phonons were calculated, can hide a weak charge-density wave. For the sums over the Fermi surface, the phonons and their coupling were interpolated onto a much denser mesh.", "With an eighth of the points on the mesh for the Fermi surface, λ comes out within 1%. The full mesh's density of states is within 3% of the converged one. The phonons' own mesh wasn't refined. At q = (0, 0, 1.5) and q = (0.5, 0, 0.5) in the reciprocal axes of the cell that is given, where a distortion would double the primitive cell, the phonons are merely interpolated, so an instability there could be missed.", "A transition temperature of zero means that none was found down to 0.1 K."], "structure": {"cell": {"a": 4.054, "c": 22.518}, "sites": [["Sc", "6c", 0, 0, 0.4156], ["Ga", "6c", 0, 0, 0.1828], ["Te", "3a", 0, 0, 0]], "relaxed_in": "r²SCAN", "starting_structure": "a guess, made by putting other elements into another crystal's structure, and relaxing or resizing it with learned potentials"}, "values": {"electron_phonon_coupling_lambda": 0.11, "lambda_by_the_element_that_moves": {"Sc": 0.05, "Ga": 0.04, "Te": 0.02}, "three_lowest_branches_share_of_lambda_percent": 19, "most_strongly_coupled_share_of_the_zone_that_gives_half_of_lambda_percent": 26, "superconducting_temperature_K": 0.0, "superconducting_temperature_at_other_mu_star_K": {"0.10": 0, "0.16": 0}, "superconducting_temperature_anisotropic_K": 0.0, "sommerfeld_coefficient_with_phonon_enhancement_mJ_per_K2_per_mol_of_formula_units": 2.1, "states_of_both_spins_at_fermi_level_per_eV_per_atom": 0.16, "plasma_energy_eV": 2.4, "root_mean_square_fermi_speed_1e6_m_per_s": 0.54, "coupling_weighted_logarithmic_mean_phonon_energy_meV": 19, "coupling_weighted_root_mean_square_phonon_energy_meV": 22, "lambda_times_mean_square_phonon_energy_meV2": 51, "phonon_energy_below_which_half_of_lambda_lies_meV": 23, "highest_phonon_energy_meV": 34}, "ground_state": {"method": "r²SCAN", "program": "dft", "energy_above_hull_meV_per_atom": 3, "magnetic_order": "none"}, "run_times": {"this_property": ["r²SCAN single point, 2 runs (5 atoms): 7 s (100 k-points) and 20 s (864 k-points) on 4 vCPUs (Intel Xeon).", "r²SCAN relaxation (5 atoms, 392 k-points, 2 steps): 13 s on 4 vCPUs (Intel Xeon).", "r²SCAN DFPT electron–phonon coupling with its ground state, Boltzmann resistivity and Eliashberg equations (5 atoms, 432 k-points, 16-point q-mesh, 8,192-point fine k- and q-mesh): 4.3 min on 60 vCPUs (Intel Xeon).", "Together these used 4.3 vCPU-hours."]}}